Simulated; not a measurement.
{"formula": "AgRhPuO6", "space_group": "C2/c", "property": "relaxed structure and formation energy", "method": {"name": "r²SCAN", "program": "dft", "known_error": "On compounds of Pa to Cm in our tests, with or without rVV10, it missed over 50 measured formation enthalpies by 0.07 to 0.08 eV per atom and 147 volumes by 2.2% on average."}, "notes": ["A learned potential took the relaxation's first steps, and DFT finished it. No distortion of lower symmetry was looked for, except any that an order of spins or orbitals brings, so the crystal may be unstable against one.", "The values with spin–orbit coupling rest on a further run, with no atom moved and the spins started along c. All the others leave it out. With Pa to Cm we haven't tested the coupling's effect on the formation energy against measurement, and it can differ much between functionals and between programs.", "The hull is built from a list of measured and predicted phases of these elements, in the same method. Most of those were relaxed by a learned potential and then loosely by DFT, which in a few left the potential's cell as it was.", "In our tests the cohesive energies of 22 transition metals missed by 0.4 eV per atom on average, and a compound carries its elements' errors in proportion.", "In our tests the cohesive energies of Th to Cm missed by up to 1 eV per atom.", "The density takes Pu's mass number as 244.", "The states at the Fermi level are averaged over about 0.1 eV.", "A label such as O1 counts that element's sites, in the structure's order.", "The formation energy is relative to fcc Ag, fcc Rh, distorted δ-Pu (not its usual form, antiferromagnetic in r²SCAN, unlike the real metal) and O₂ molecules.", "Our list of phases has no other structure of this formula, so none was compared.", "A partly filled 5f shell has several states in r²SCAN, and a calculation can end in one that is up to 0.1 eV per atom above the lowest, with another gap and another ranking of the magnetic orders. An order of the 5f electrons can distort a crystal far more here than it really does: in our tests it strained a cubic one by 3.5%.", "The moments on plutonium are the spins alone, without the orbital moment, which opposes the spin and is usually as large or larger. The real moments on plutonium, and their order, may be quite different, or they may vanish.", "Plutonium has no stable isotope, so this crystal is radioactive.", "r²SCAN puts the filled 5f levels of plutonium too high and the empty ones too low, which can close a gap, and then makes its magnetic order unreliable.", "Without a U, r²SCAN can turn an insulating oxide or halide with moments into a metal.", "r²SCAN can give a metal moments that are too large, or that the real one lacks, and can choose the wrong order."], "caution": "Some of these results are doubtful; see the notes after them.", "values": {"formation_energy_eV_per_atom": -1.456, "energy_above_hull_meV_per_atom": 94, "cohesive_energy_eV_per_atom": 4.63, "band_gap_eV": 0.0, "states_at_fermi_level_per_eV_per_atom": 0.34, "unenhanced_sommerfeld_coefficient_mJ_per_K2_per_mol_of_atoms": 0.8, "density_g_per_cm3": 7.89, "volume_Å3_per_atom": 12.88, "magnetic_order": "ferromagnetic", "kind_of_order_is_decided_in_this_method": false, "net_moment_μB_per_formula_unit": 1.29, "formation_energy_with_spin_orbit_eV_per_atom": -1.523, "band_gap_with_spin_orbit_eV": 0.0, "states_at_fermi_level_with_spin_orbit_per_eV_per_atom": 0.35, "dimensions_of_bonding": 3, "is_polar": false, "nearest_neighbours_Å": {"Pu–O": 1.96, "Rh–O": 1.98, "Ag–O": 2.18}, "neighbours": {"Ag": "6 O (2 at 2.18, 2 at 2.21 and 2 at 2.51 Å) [AgO₆ octahedron, uneven bonds, angles 85 to 95°]", "Rh": "6 O (2 at 1.98, 2 at 2.00 and 2 at 2.03 Å) [RhO₆ octahedron, angles 82 to 94°]", "Pu": "6 O (2 at 1.96, 2 at 2.05 and 2 at 2.07 Å) [PuO₆ octahedron, angles 81 to 94°]", "O1": "1 Rh at 1.98 Å, 1 Pu at 2.07 Å and 1 Ag at 2.21 Å", "O2": "1 Pu at 1.96 Å, 1 Rh at 2.03 Å and 1 Ag at 2.51 Å", "O3": "1 Rh at 2.00 Å, 1 Pu at 2.05 Å and 1 Ag at 2.18 Å"}, "shortest_distances_of_other_pairs_Å": {"Rh–Pu": 3.02, "Ag–Rh": 3.75, "Ag–Pu": 3.77}, "lowest_mixture_of_other_formulas": [{"formula": "PuO2", "space_group": "Fm-3m", "share_of_atoms": 0.333, "formation_energy_eV_per_atom": -3.581, "structure_is_from": "the Materials Project"}, {"formula": "RhO2", "space_group": "P4_2/mnm", "share_of_atoms": 0.333, "formation_energy_eV_per_atom": -0.956, "structure_is_from": "the Materials Project"}, {"formula": "AgO", "space_group": "P2_1/c", "share_of_atoms": 0.222, "formation_energy_eV_per_atom": -0.156, "structure_is_from": "the Materials Project"}, {"formula": "O2", "space_group": "C2/m", "share_of_atoms": 0.111, "formation_energy_eV_per_atom": -0.028, "structure_is_from": "the Materials Project"}], "energy_above_that_mixture_meV_per_atom": 94}, "structure": {"cell": {"a": 5.153, "b": 9.19, "c": 9.789, "beta": 91.19}, "sites": [["Ag", "4a", 0, 0, 0], ["Rh", "4e", 0, 0.3596, 0.25], ["Pu", "4e", 0, 0.6882, 0.25], ["O", "8f", 0.1559, 0.4827, 0.862], ["O", "8f", 0.1852, 0.2012, 0.3579], ["O", "8f", 0.1861, 0.1557, 0.8656]], "relaxed_in": "r²SCAN", "before_relaxation": {"source": "a calculated one from the Alexandria database", "space_group": "P-31c", "cell": {"a": 5.289, "c": 9.95}, "sites": [["Ag", "2b", 0, 0, 0], ["Rh", "2c", "1/3", "2/3", 0.25], ["Pu", "2d", "2/3", "1/3", 0.25], ["O", "12i", 0.0031, 0.3576, 0.1389]]}}, "notes_on_the_results": {"notes": ["The crystal's relaxation began in space group P-31c with 18 atoms in the primitive cell, and didn't keep that symmetry.", "Through its 6 O, Ag shares corners with 6 Rh and 6 Pu. Through its 6 O, Rh shares edges with 3 Pu, and corners with 6 Ag. Through its 6 O, Pu shares edges with 3 Rh, and corners with 6 Ag.", "The magnetic order is undecided, since the lowest states are too close to rank with confidence."]}, "run_times": {"relaxation_and_ground_state": ["The learned potential PET-OMat, first guess at the structure, which DFT may not use (18 atoms): 5 s on 4 vCPUs (AMD EPYC).", "r²SCAN single point, 10 runs (18 atoms): from 20 s (108 k-points, light settings) to 79 s (108 k-points, spin-polarised, light settings) on 4 vCPUs (Intel Xeon), summing to 8.1 min.", "r²SCAN single point, 33 runs (spin-polarised): from 13 s (18 atoms, 75 k-points, light settings) to 8.7 min (36 atoms, 250 k-points) on 16 vCPUs (Intel Xeon), summing to 52 min.", "r²SCAN relaxation, 2 runs (spin-polarised): 72 s (18 atoms, 196 k-points, 6 steps) and 32 min (36 atoms, 250 k-points, 18 steps) on 16 vCPUs (Intel Xeon).", "r²SCAN single point with band energies (18 atoms, 384 k-points, bands at 268 k-points, spin-polarised): 2.4 min on 16 vCPUs (Intel Xeon).", "r²SCAN single point with density of states (18 atoms, 108 k-points, 864-point k-mesh for the density of states, spin-polarised): 85 s on 16 vCPUs (Intel Xeon).", "r²SCAN+SOC single point with density of states (18 atoms, 108 k-points, 864-point k-mesh for the density of states): 19 min on 16 vCPUs (Intel Xeon).", "Together these used 29 vCPU-hours."]}}